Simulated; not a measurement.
{"formula": "Ba3Sr6Ca2", "space_group": "C2/m", "property": "a calculation that gave no result", "of": {"calculation": "the analysis of the Fermi level", "settings": {"has_empty_d": true}}, "method": {"name": "the analysis of the Fermi level, for the crystal as relaxed in r²SCAN", "program": "dft"}, "caution": "The crystal's structure or ground state is in some doubt; see the notes after the results.", "structure": {"cell": {"a": 21.4, "b": 4.087, "c": 14.283, "beta": 91.4}, "sites": [["Ba", "2a", 0, 0, 0], ["Ba", "4i", 0.3614, 0, 0.1801], ["Sr", "4i", 0.0397, 0, 0.2847], ["Sr", "4i", 0.3183, 0, 0.8875], ["Sr", "4i", 0.4054, 0, 0.4632], ["Ca", "4i", 0.2226, 0, 0.377]], "relaxed_in": "r²SCAN", "starting_structure": "a calculated one from the Alexandria database"}, "ground_state": {"method": "r²SCAN", "program": "dft", "energy_above_hull_meV_per_atom": 44, "magnetic_order": "antiferromagnetic"}, "notes_on_the_results": {"notes": ["The DFT code has no result, since this run didn't finish.", "The remaining notes are on the crystal's structure and ground state.", "Only some starts reach its moments, and DFT often gives such a metal moments that the real one lacks, so this one's may not be real.", "In its magnetic order, a distortion shifts atoms by up to 0.08 Å, which is averaged out in the structure that is given."]}, "run_times": {"this_calculation": ["r²SCAN single point with density of states, with its SCF unconverged, 2 runs (44 atoms, 243 k-points, 768-point k-mesh for the density of states, spin-polarised): 71 min to 2.2 h each on 32 vCPUs (Intel Xeon).", "r²SCAN single point with density of states, out of memory (44 atoms, 243 k-points, 768-point k-mesh for the density of states, spin-polarised): 3 s on 32 vCPUs (Intel Xeon).", "Together these used 107 vCPU-hours."]}}